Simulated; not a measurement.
{"series": "The resistance of grain boundaries in Al (fcc): twist on (001)", "what_changes": "the twist angle. A member keeps its usual name, which may be another description of the same boundary.", "about": "These values are gathered from the members' own records, and the series may have further members that aren't given here. A pair of members is compared in the methods that have both. The methods disagree on it if two put it in opposite orders, each by more than any stated margin, and it's otherwise too close to tell if one is within that margin. Signs are counted likewise. A percentage is null where the mean size is within the margin. Agreement between methods doesn't show that they're right.", "quantities": [{"quantity": "the specific resistance at 300 K, in fΩ m²", "methods_and_checks": ["Landauer transmission from plane-wave DFT, in r²SCAN, PBEsol and LAK (the meta-GGA of Lebeda, Aschebrock and Kümmel), across one flat, ordered boundary that r²SCAN relaxed from potentials' proposals. The resistance leaves out the perfect crystals' ballistic one. This method missed its lab check. As a share of what measured polycrystals show for each boundary crossed, which is itself uncertain by up to twofold, the median resistance of clean coincidence boundaries was about 90% in Al, 20% in Cu and 20% in Ni. Against less certain measurements it was about 50% in Au and 80% in Mo. Aluminium's coherent twin resisted 9 times as much as in its one measurement, in each of two programs. Earlier studies by this method missed too, as real boundaries in bulk metals resisted more than the calculated ones."], "members": [{"member": "Σ13 (001) twist boundary, at 22.6°", "r²SCAN": 0.231, "PBEsol": 0.186, "LAK": 0.247}, {"member": "Σ5 (001) twist boundary, at 36.9°", "r²SCAN": 0.282, "PBEsol": 0.223, "LAK": 0.303}], "agreement": {"margin": 0.005, "all methods": {"on_each_member's_sign": {"agree": 2, "disagree": 0}, "on_each_pair's_order": {"agree": 1, "disagree": 0}}, "PBEsol against r²SCAN": {"on_each_member's_sign": {"agree": 2, "disagree": 0}, "on_each_pair's_order": {"agree": 1, "disagree": 0}, "mean_difference": -0.052, "mean_absolute_difference_as_percent_of_the_mean_size": 20.3, "mean_absolute_difference_in_changes_between_members_as_percent_of_their_mean_size": 27.5}, "LAK against r²SCAN": {"on_each_member's_sign": {"agree": 2, "disagree": 0}, "on_each_pair's_order": {"agree": 1, "disagree": 0}, "mean_difference": 0.0185, "mean_absolute_difference_as_percent_of_the_mean_size": 7.2, "mean_absolute_difference_in_changes_between_members_as_percent_of_their_mean_size": 9.8}}}]}